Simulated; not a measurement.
{"formula": "TiRhIrCu", "space_group": "Pmmm", "property": "Bader charges", "method": {"name": "r²SCAN, with Bader's analysis of the density", "program": "our DFT code", "known_error": "In our tests on over 100 crystals, our DFT code's and VASP's mean charges of an element differed by 0.01 e in the median, and by about 0.3 e at most, in perchlorates, where our DFT code's match a calculation with all the electrons."}, "notes": ["A Bader charge is not an oxidation state: in a salt it's usually smaller, and in an alloy it also counts how the atoms share the space.", "Our own script averages the atoms' charges, and gives any maximum of the density on a bond between two like atoms of a non-metal or metalloid to those atoms.", "Electrons between the atoms, as in an electride, count as an atom's unless the density has a maximum there.", "The values leave out spin–orbit coupling."], "caution": "The crystal's structure or ground state is in some doubt; see the notes after the results.", "values": {"mean_charges_e": {"Ti": 1.57, "Rh": -0.61, "Ir": -0.99, "Cu": 0.03}, "mean_basin_volumes_Å3": {"Ti": 8.7, "Rh": 16.1, "Ir": 18.4, "Cu": 11.0}}, "structure": {"cell": {"a": 3.529, "b": 3.914, "c": 3.928}, "sites": [["Ti", "1a", 0, 0, 0], ["Rh", "1f", 0.5, 0.5, 0], ["Ir", "1d", 0.5, 0, 0.5], ["Cu", "1g", 0, 0.5, 0.5]], "relaxed_in": "r²SCAN", "starting_structure": "a calculated one from the Alexandria database"}, "ground_state": {"method": "r²SCAN", "program": "our DFT code", "energy_above_hull_meV_per_atom": 49, "magnetic_order": "ferromagnetic", "kind_of_order_is_decided_in_this_method": false}, "notes_on_the_results": {"notes": ["The remaining notes are on the crystal's structure and ground state.", "The magnetic order is undecided, since the lowest states are too close to rank with confidence. DFT often gives a metal weak moments that the real one lacks, so this one's may not be real."]}, "run_times": {"this_property": ["Our DFT code, r²SCAN single point with Bader charges (4 atoms, 3,744 k-points, spin-polarised): 61 s on 16 vCPUs (AMD EPYC)."]}}